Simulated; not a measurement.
{"formula": "K2Pd2NpS4", "space_group": "C2/m", "property": "relaxed structure and formation energy", "method": {"name": "r²SCAN", "program": "dft", "known_error": "On compounds of Pa to Cm in our tests, with or without rVV10, it missed over 50 measured formation enthalpies by 0.07 to 0.08 eV per atom and 147 volumes by 2.2% on average."}, "notes": ["A learned potential took the relaxation's first steps, and DFT finished it. No distortion of lower symmetry was looked for, except any that an order of spins or orbitals brings, so the crystal may be unstable against one.", "The values with spin–orbit coupling rest on a further run, with no atom moved and the spins started along c. All the others leave it out. With Pa to Cm we haven't tested the coupling's effect on the formation energy against measurement, and it can differ much between functionals and between programs.", "The hull is built from a list of measured and predicted phases of these elements, in the same method. Most of those were relaxed by a learned potential and then loosely by DFT, which in a few left the potential's cell as it was.", "In our tests the cohesive energies of 22 transition metals missed by 0.4 eV per atom on average, and a compound carries its elements' errors in proportion.", "In our tests the cohesive energies of Th to Cm missed by up to 1 eV per atom.", "The states at the Fermi level are averaged over about 0.1 eV.", "A label such as S1 counts that element's sites, in the structure's order.", "The formation energy is relative to bcc K, fcc Pd (ferromagnetic in r²SCAN, unlike the real metal; the moments lower that metal by about 10 meV per Pd atom), α-Np and orthorhombic S₈.", "Our list of phases has no other structure of this formula, so none was compared.", "A partly filled 5f shell has several states in r²SCAN, and a calculation can end in one that is up to 0.1 eV per atom above the lowest, with another gap and another ranking of the magnetic orders. In our tests, r²SCAN's volumes for metals with moments on uranium, plutonium or americium ran from 6% too small to 15% too large.", "The moments on neptunium are the spins alone, without the orbital moment, which opposes the spin and is usually as large or larger. The real moments on neptunium, and their order, may be quite different, and in many such metals they vanish.", "Neptunium has no stable isotope, so this crystal is radioactive.", "DFT can miss strong correlation in the 5f bands of neptunium, so the real states at the Fermi level may be quite different.", "r²SCAN can give a metal moments that are too large, or that the real one lacks, and can choose the wrong order."], "structure": {"cell": {"a": 14.73, "b": 4.046, "c": 7.523, "beta": 109.64}, "sites": [["K", "4i", 0.1311, 0, 0.5682], ["Pd", "4i", 0.309, 0, 0.9844], ["Np", "2a", 0, 0, 0], ["S", "4i", 0.1948, 0, 0.1773], ["S", "4i", 0.4852, 0, 0.2336]], "relaxed_in": "r²SCAN", "before_relaxation": {"source": "a calculated one from the Alexandria database", "space_group": "C2/m", "cell": {"a": 14.616, "b": 3.992, "c": 7.572, "beta": 109.83}, "sites": [["K", "4i", 0.134, 0, 0.5704], ["Pd", "4i", 0.316, 0, 0.996], ["Np", "2a", 0, 0, 0], ["S", "4i", 0.1899, 0, 0.1831], ["S", "4i", 0.4858, 0, 0.2291]]}}, "values": {"formation_energy_eV_per_atom": -1.238, "energy_above_hull_meV_per_atom": 70, "cohesive_energy_eV_per_atom": 4.14, "band_gap_eV": 0.0, "states_at_fermi_level_per_eV_per_atom": 0.34, "unenhanced_sommerfeld_coefficient_mJ_per_K2_per_mol_of_atoms": 0.8, "density_g_per_cm3": 5.16, "volume_Å3_per_atom": 23.46, "magnetic_order": "antiferromagnetic", "kind_of_order_is_decided_in_this_method": true, "net_moment_μB_per_formula_unit": 0.0, "formation_energy_with_spin_orbit_eV_per_atom": -1.231, "band_gap_with_spin_orbit_eV": 0.0, "states_at_fermi_level_with_spin_orbit_per_eV_per_atom": 0.35, "dimensions_of_bonding": 3, "is_polar": false, "nearest_neighbours_Å": {"Pd–S": 2.35, "Np–S": 2.73, "K–S": 3.31}, "neighbours": {"K": "7 S at 3.31 to 3.38 Å and 1 Pd at 3.34 Å", "Pd": "4 S (2 at 2.35, 1 at 2.57 and 1 at 2.64 Å) and 2 Pd at 2.73 Å [PdS₄ tetrahedron, uneven bonds, angles 102 to 119°]", "Np": "6 S (2 at 2.73 and 4 at 2.74 Å) [NpS₆ octahedron, angles 85 to 95°]", "S1": "3 Pd (2 at 2.35 and 1 at 2.57 Å), 1 Np at 2.73 Å and 3 K (2 at 3.32 and 1 at 3.37 Å)", "S2": "1 Pd at 2.64 Å, 2 Np at 2.74 Å and 4 K (2 at 3.31 and 2 at 3.38 Å)"}, "shortest_distances_of_other_pairs_Å": {"Pd–Np": 3.43, "K–K": 3.65}, "lowest_mixture_of_other_formulas": [{"formula": "K2NpS3", "space_group": "C2/m", "share_of_atoms": 0.556, "formation_energy_eV_per_atom": -1.793, "structure_is_from": "Alexandria"}, {"formula": "Pd3S", "space_group": "Cmcm", "share_of_atoms": 0.222, "formation_energy_eV_per_atom": -0.27, "structure_is_from": "the Materials Project"}, {"formula": "K2Pd3NpS6", "space_group": "Fmmm", "share_of_atoms": 0.222, "formation_energy_eV_per_atom": -1.134, "structure_is_by_analogy": true}], "energy_above_that_mixture_meV_per_atom": 70}, "notes_on_the_results": {"notes": ["Through its 4 S, Pd shares edges with 2 Pd and 2 Np, and corners with 2 Pd (Pd–S–Pd 119°) and 1 Np. Through its 6 S, Np shares edges with 4 Pd and 2 Np, and corners with 2 Pd. That count leaves out K."]}, "run_times": {"relaxation_and_ground_state": ["The learned potential PET-OMat, first guess at the structure, which DFT may not use (9 atoms): 9 s on 4 vCPUs (AMD EPYC).", "r²SCAN single point, 2 runs (9 atoms): 48 s (240 k-points, light settings) and 3.5 min (60 k-points, spin-polarised) on 4 vCPUs (Intel Xeon).", "r²SCAN single point, 12 runs (spin-polarised): from 29 s (9 atoms, 480 k-points) to 3.0 min (18 atoms, 120 k-points, light settings) on 16 vCPUs, summing to 14 min.", "r²SCAN relaxation, 2 runs (spin-polarised): 86 s (9 atoms, 200 k-points, 10 steps) and 4.0 min (18 atoms, 120 k-points, 9 steps) on 16 vCPUs.", "r²SCAN single point with band energies (18 atoms, 240 k-points, bands at 183 k-points, spin-polarised): 83 s on 16 vCPUs (AMD EPYC).", "r²SCAN single point with density of states (18 atoms, 48 k-points, 384-point k-mesh for the density of states, spin-polarised): 90 s on 16 vCPUs (Intel Xeon).", "r²SCAN+SOC single point with density of states (18 atoms, 48 k-points, 384-point k-mesh for the density of states): 5.9 min on 16 vCPUs (AMD EPYC).", "Together these used 7.7 vCPU-hours."]}}